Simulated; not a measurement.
{"formula": "Y3PdAg2", "space_group": "P4/mmm", "property": "Bader charges", "method": {"name": "r²SCAN, with Bader's analysis of the density", "program": "our DFT code", "known_error": "In our tests on over 100 crystals, our DFT code's and VASP's mean charges of an element differed by 0.01 e in the median, and by about 0.3 e at most, in perchlorates, where our DFT code's match a calculation with all the electrons."}, "notes": ["A Bader charge is not an oxidation state: in a salt it's usually smaller, and in an alloy it also counts how the atoms share the space.", "Our own script averages the atoms' charges, and gives any maximum of the density on a bond between two like atoms of a non-metal or metalloid to those atoms.", "Electrons between the atoms, as in an electride, count as an atom's unless the density has a maximum there."], "structure": {"cell": {"a": 3.577, "c": 10.797}, "sites": [["Y", "1a", 0, 0, 0], ["Y", "2g", 0, 0, 0.3425], ["Pd", "1d", 0.5, 0.5, 0.5], ["Ag", "2h", 0.5, 0.5, 0.1695]], "relaxed_in": "r²SCAN", "starting_structure": "a calculated one from the Alexandria database"}, "values": {"mean_charges_e": {"Y": 1.61, "Pd": -1.79, "Ag": -1.52}, "mean_basin_volumes_Å3": {"Y": 16.6, "Pd": 28.9, "Ag": 29.7}}, "ground_state": {"method": "r²SCAN", "program": "our DFT code", "energy_above_hull_meV_per_atom": 14, "magnetic_order": "none"}, "run_times": {"this_property": ["Our DFT code, r²SCAN single point with Bader charges (6 atoms, 600 k-points): 14 s on 4 vCPUs (AMD EPYC)."]}}